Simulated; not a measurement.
{"material": "amorphous Ge₄₇In₁₃Te₄₀", "nominal_atomic_percent": {"Ge": 47.0, "In": 13.0, "Te": 40.0}, "how_its_cells_were_made": "A learned potential (a NEP) cooled 6 melts of about 100 atoms (starting temperature 1200 K) at 0.7 K/ps, under 0.3 GPa, and another, PET-MAD, annealed them. VASP, in r²SCAN+rVV10 without spin, then relaxed each glass's atoms and volume at 0 K. The melts were cooled under a load, which was chosen to bring six trial glasses near their measured densities. So fast a quench leaves more disorder than a real glass has, and the composition may really crystallise or unmix.", "cell": "Number 5 of 6. One cell's values scatter about the glass's.", "atoms_in_the_cell": {"Ge": 46, "In": 12, "Te": 39}, "structure": {"method": "A learned potential's quench, last relaxed in r²SCAN+rVV10 by our DFT code.", "cubic_cell_side_angstrom": 14.134, "positions_angstrom": {"Ge": [[12.56, 2.52, 4.75], [13.96, 5.05, 1.56], [10.87, 3.07, 2.99], [9.96, 13.14, 13.68], [2.08, 8.67, 1.84], [5.99, 13.81, 4.31], [0.6, 5.62, 13.33], [8.77, 0.56, 6.64], [13.13, 14.0, 1.16], [2.09, 7.54, 13.75], [12.41, 3.11, 8.8], [1.81, 6.66, 7.99], [10.72, 7.01, 3.69], [3.37, 6.62, 10.03], [12.98, 7.1, 2.55], [4.07, 6.04, 1.18], [7.66, 3.84, 5.19], [5.35, 4.77, 4.69], [5.87, 8.83, 7.89], [0.79, 12.27, 0.34], [13.42, 2.31, 11.47], [3.59, 4.36, 11.06], [5.23, 12.01, 5.92], [3.79, 8.01, 12.0], [7.92, 12.46, 10.74], [6.11, 7.19, 12.6], [2.16, 14.09, 13.29], [11.79, 10.54, 10.55], [10.82, 13.34, 1.87], [10.29, 0.73, 11.83], [13.2, 1.92, 13.94], [0.09, 12.56, 5.66], [9.42, 1.13, 2.71], [10.05, 4.95, 13.88], [11.51, 8.0, 5.86], [11.47, 5.06, 10.07], [12.9, 6.28, 11.73], [9.36, 4.88, 3.65], [11.96, 3.75, 0.92], [13.77, 9.35, 1.77], [0.38, 5.18, 6.04], [2.44, 12.45, 2.3], [12.64, 0.52, 8.29], [7.78, 1.41, 4.55], [9.4, 1.9, 8.68], [1.39, 3.63, 12.08]], "In": [[4.99, 9.51, 4.06], [11.6, 10.86, 2.59], [2.27, 1.38, 9.07], [2.47, 10.85, 8.81], [8.62, 10.41, 4.9], [7.95, 5.31, 1.47], [1.02, 3.59, 3.75], [6.13, 14.02, 0.17], [6.01, 11.08, 9.47], [11.37, 7.26, 8.47], [3.59, 4.78, 7.05], [8.65, 7.34, 11.64]], "Te": [[11.87, 4.54, 6.4], [3.09, 6.95, 3.58], [0.14, 9.35, 13.3], [5.66, 4.54, 12.68], [5.87, 6.54, 9.15], [13.77, 8.02, 9.98], [9.21, 4.45, 11.32], [7.86, 12.24, 7.07], [6.34, 7.68, 1.09], [9.49, 8.9, 2.35], [11.64, 11.2, 13.19], [2.38, 11.44, 4.73], [10.43, 12.88, 9.87], [1.75, 2.35, 0.3], [4.25, 13.07, 8.26], [8.19, 1.8, 0.49], [11.04, 7.39, 13.38], [7.68, 11.75, 13.37], [7.71, 1.0, 10.83], [0.77, 0.9, 6.75], [3.92, 10.45, 1.18], [14.02, 7.7, 5.0], [4.68, 2.88, 9.09], [5.5, 3.94, 2.12], [11.38, 10.64, 5.54], [3.58, 2.64, 5.1], [4.29, 0.3, 2.34], [7.48, 8.04, 5.95], [11.32, 0.3, 5.89], [3.77, 10.57, 11.42], [8.35, 4.17, 7.74], [4.45, 0.37, 12.11], [0.53, 0.62, 3.18], [0.67, 0.01, 11.05], [7.36, 11.98, 2.94], [13.98, 11.21, 8.09], [3.37, 8.85, 6.97], [0.79, 4.02, 8.92], [9.43, 9.13, 9.61]]}}, "density": {"method": "The volume that VASP's r²SCAN+rVV10 gave after the learned potential's quench.", "known_error": "It was about 4% under the measured density in 32 chalcogenide glasses and films.", "g_per_cm3": 5.7}, "thermal_conductivity": {"method": "Calculated by the harmonic theory of Allen and Feldman, in r²SCAN+rVV10 without spin, by our plane-wave PAW DFT code. That relaxed the cell's atoms again at its volume, to 0.003 eV/Å, and found its force constants by perturbation theory, at 300 eV and Γ. They were interpolated to 4×4×4 wavevectors. The long-ranged forces of the Born charges are left out in this cell, and the levels there are smeared by 0.05 eV. A mode's diffusivity sums its couplings to the others by the heat flux, and we gave that sum's delta function a Gaussian's standard deviation of 0.37 meV, which is four spacings of the lower half of the modes. The modes have Bose–Einstein statistics, and the structure is frozen at every temperature. Anharmonicity, the long free paths of sound waves, any electrons' heat and a film's interfaces are left out.", "known_error": "It usually reads low, and it failed its check on changes. For about 35 chalcogenide glasses and films at room temperature, it gave a median of about 0.75 of the measured value, and 0.6 to 1.15 for eight in ten. Most bulk selenides read about 0.7, as did Ge₂Sb₂Te₅, the best-measured film, while one laboratory's films and two Te-rich glasses mostly read high. It followed the changes among bulk Ge–Ga–Se glasses, but among like tellurides it did worse than assuming none. Other temperatures are unchecked, and many such glasses soften or crystallise below 600 K.", "at_300_k_w_per_m_k": 0.175, "along_x_y_and_z_at_300_k_w_per_m_k": [0.178, 0.158, 0.19], "by_temperature_w_per_m_k": {"100 K": 0.16, "150 K": 0.169, "200 K": 0.172, "250 K": 0.174, "300 K": 0.175, "400 K": 0.176, "500 K": 0.177, "600 K": 0.177}, "notes_on_the_results": {"cautions": ["Its response to a field was very uneven, or off by over 10% by the program's estimate, so it was run again without the field."]}}, "run_times": ["r²SCAN+rVV10 relaxation, perturbation theory with a field and Allen–Feldman sums in our DFT code (97 atoms): 893 s on 16 vCPUs (AMD EPYC).", "r²SCAN+rVV10 relaxation, perturbation theory and Allen–Feldman sums in our DFT code (97 atoms): 701 s on 16 vCPUs (AMD EPYC)."]}